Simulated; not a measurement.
{"formula": "Mg3In", "space_group": "Pm-3m", "property": "orbital make-up of the electronic states", "method": {"name": "r²SCAN, with Löwdin's projections of the states", "program": "our DFT code", "known_error": "In our tests on 61 crystals, our DFT code and VASP agreed within 0.05 eV on a centre and 1 point on a share nine times in ten, but another choice of orbitals often changes a share by 10 to 60% of itself, and typically moves a centre by 0.1 eV, or by 0.3 for an early metal's d and 0.7 for a metal's p."}, "notes": ["Our DFT code projects the states on free atoms' orbitals, made orthogonal by Löwdin's method, and our own script averages over energy, so counts and shares are approximate.", "A shell's centre is the mean energy of the middle 80% of its filled states, over all its element's atoms, and its marks are the means around their 10% and 90% points. Its count includes its share of the bonds, so a formally empty shell has one too.", "Energies are from the Fermi level, and states are counted down to −17 eV. A shell may have gaps between its marks, so its centre is a mean and needn't be a level. Weight in a distant band can pull a mark far out, and the centre too.", "Densities of states are of both spins, and are converged to about 5%, except beside narrow peaks and in dips. Those at the Fermi level are averaged over about 0.1 eV, so beside a steep edge they take in its tail.", "These states are calculated without spin–orbit coupling, which would split In 5p."], "caution": "Some of these results are doubtful; see the notes after them.", "structure": {"cell": {"a": 4.464}, "sites": [["Mg", "3c", 0, 0.5, 0.5], ["In", "1a", 0, 0, 0]], "relaxed_in": "r²SCAN", "starting_structure": "a calculated one from the Materials Project"}, "values": {"filled_shells": {"In 5s": {"electrons_per_atom": 1.7, "centre_eV": -5.62, "lower_mark_eV": -7.7, "upper_mark_eV": -2.0}, "In 5p": {"electrons_per_atom": 3.6, "centre_eV": -2.48, "lower_mark_eV": -5.2, "upper_mark_eV": -0.5}}, "states_at_the_fermi_level_per_eV_per_atom": 0.37, "mean_states_per_eV_per_atom_in_ranges_from_the_fermi_level": {"−1.5 to 0 eV": 0.38, "−0.3 to 0 eV": 0.36, "0 to 0.3 eV": 0.38, "0 to 1.5 eV": 0.37}, "shares_at_the_fermi_level_percent": {"In 5p": 43, "In 5s": 4, "the rest": 53}, "states_at_the_fermi_level_per_eV_per_atom_of_its_element": {"In 5s": 0.059, "In 5p": 0.64}}, "ground_state": {"method": "r²SCAN", "program": "our DFT code", "energy_above_hull_meV_per_atom": 0, "magnetic_order": "none"}, "notes_on_the_results": {"notes": ["Within 1.5 eV of the Fermi level the density of states, per eV and atom and averaged over about 0.1 eV, is highest (0.41) at +0.90 eV. Within 1.5 eV of the Fermi level it is lowest (0.29) at +1.35 eV.", "The rest of the states lies in shells that aren't named, such as most elements' outer s, or in no orbital, as between the atoms. At the Fermi level it is so large that the named shells are a poor description. Most metals' empty p shells aren't projected on, so their neighbours' counts and shares take in part of that weight."]}, "run_times": {"this_property": ["Our DFT code, r²SCAN single point with density of states (4 atoms, 8×8×8 k-mesh, 15×15×15 k-mesh for the density of states): 9 s on 4 vCPUs (Intel Xeon)."]}}